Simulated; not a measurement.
{"formula": "Ni2Pd6Pt", "space_group": "C2/m", "property": "plasma frequency and Fermi velocity", "method": {"name": "r²SCAN", "program": "The DFT code and BoltzTraP2 26.3.1", "known_error": "In our tests on 28 metals, its plasma frequencies missed the measured ones by 13% in the median and were mostly too high, most of all in the magnets Fe and FeSn, at 1.7 and 2.6 times the measured."}, "notes": ["BoltzTraP2 interpolated the bands from 9928 irreducible k-points. The sums over the Fermi surface are at 300 K, without spin–orbit coupling. The plasma frequency is Drude's, unscreened. All electrons are taken to have one mean free path λ, which isn't calculated. Correlations that make electrons heavier are left out.", "These are the figures of the magnetic order that is given, and can change much with that order.", "The remaining notes are on the crystal's structure and ground state.", "r²SCAN can give a metal moments that are too large, or that the real one lacks, and can choose the wrong order."], "values": {"plasma_frequency_eV": 4.56, "rms_fermi_velocity_1e5_m_per_s": 3.51, "resistivity_times_mean_free_path_1e-16_ohm_m2": 11.0, "lowest_plasma_frequency_eV": 4.28, "highest_plasma_frequency_eV": 4.72, "resistivity_times_mean_free_path_along_best_axis_1e-16_ohm_m2": 9.41, "resistivity_times_mean_free_path_along_worst_axis_1e-16_ohm_m2": 13.6, "spin_polarisation_of_current_percent": 40}, "structure": {"cell": {"a": 8.678, "b": 3.886, "c": 8.079, "beta": 110.29}, "sites": [["Ni", "4i", 0.3406, 0, 0.4434], ["Pd", "4i", 0.0178, 0, 0.3452], ["Pd", "4i", 0.3176, 0, 0.758], ["Pd", "4i", 0.3391, 0, 0.1178], ["Pt", "2a", 0, 0, 0]], "relaxed_in": "r²SCAN", "starting_structure": "a calculated one from the Alexandria database"}, "ground_state": {"method": "r²SCAN", "program": "dft", "energy_above_hull_meV_per_atom": 31, "magnetic_order": "ferromagnetic"}, "notes_on_the_results": {"notes": ["The plasma frequency is 4.72 eV at 12° from [101], 4.67 along b and 4.28 at 16° from [10−1], with a root mean square of 4.56.", "The resistivity times λ is 9.41 × 10⁻¹⁶ Ω m² along b, 10.9 at 9° from the normal to the bc plane and 13.6 at 9° from c, with a harmonic mean of 11.0.", "The mean plasma frequency is 3.81 eV for the majority spin and 2.51 eV for the minority spin, which add in squares. In these sums the two spins have 0.28 and 0.64 states per eV and atom, with root-mean-square velocities of 5.34 and 2.31 × 10⁵ m/s. With one relaxation time, the current's spin polarisation is 40%, in favour of the majority spin."]}, "run_times": {"this_property": ["r²SCAN single point with band energies, 44 runs (9 atoms, 810 k-points, spin-polarised): from 25 s (bands at 414 k-points) to 53 s (bands at 398 k-points) on 16 vCPUs (AMD EPYC), summing to 31 min.", "BoltzTraP2, band interpolation and Boltzmann transport, 3 runs (9 atoms, 21 bands): from 32 s (181 irreducible k-points) to 36 s (448 irreducible k-points) on 4 vCPUs (AMD EPYC), summing to 1.7 min.", "BoltzTraP2, band interpolation and Boltzmann transport, 2 runs (9 atoms, 21 bands): 71 s (3,588 irreducible k-points) and 7.9 min (9,928 irreducible k-points) on 32 vCPUs (AMD EPYC).", "Together these used 13 vCPU-hours."]}}